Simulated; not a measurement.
{"material": "amorphous Sb₁₉S₇₆Se₅", "family": "infrared chalcogenide glasses", "design": {"base": "S", "second": "Sb", "second_percent": 19, "third": "Se", "third_percent": 5, "fourth": null, "fourth_percent": 0}, "nominal_atomic_percent": {"S": 76.0, "Sb": 19.0, "Se": 5.0}, "method": "One cell of this glass. A learned potential (a NEP) made a melt of about 100 atoms at 1400 K. The DFT code then cooled it on r²SCAN+rVV10's own forces, from 1200 to 300 K at 14 K/ps under 0.3 GPa, at Γ, with large-core PAW datasets, a cutoff of 300 eV, a smearing of 0.15 eV, steps of 7 fs and a loose convergence of the electrons. It then relaxed the atoms and the volume at 0 K, with its usual datasets. One cell's values scatter about the glass's. The load was chosen to bring six trial glasses near their measured densities when a learned potential cooled them. So fast a quench leaves more disorder than a real glass has, and the composition may really crystallise or unmix. The DFT code calculated the cells in r²SCAN+rVV10 at Γ, without spin. A cell counts as relaxed if no force is over 0.15 eV/Å. A learned potential proposes how the ions follow a strain or a field, and directions in which it slides are pinned. That can leave one cell's modulus a fifth too high. The moduli are Voigt's averages, an upper bound. Neighbours are counted within 0.4 Å of the sum of their covalent radii but not across four-membered rings, and their means are over the atoms. The mean bond length averages each kind of bond's median. The formation energy is from the elements' crystals, in the same build and at the same cutoff but on their own k-meshes, with no correction. The electrons' responses are plain r²SCAN's. ε∞ and the Born charges are by perturbation theory, on a shifted 2×2×2 mesh. The spectrum is the DFT code's, of independent electrons on a 2×2×2 mesh, with the empty bands raised by HSE06's shift. Tauc's line is fitted where α is 100,000 to 400,000 per cm. The index is at 1550 nm, from that spectrum alone. The index leaves out the defects' absorption, below the Tauc gap or under 0.25 eV in r²SCAN. From that cut up to the foot of the range of Tauc's fit, or to 0.2 eV above the cut if that is higher, ε₂ is capped by a curve of Tauc's form, (1 − cut/E)², which is scaled to meet the spectrum there, so that ε₂ falls to zero with no step. That shape is a choice. The cut, and the share of ε₂ that the cap keeps, are the whole glass's. A nearly gapless cell's index can be a fifth from the others'. In plain r²SCAN this cell's gap is 1.64 eV at Γ, but 1.58 eV on the spectrum's mesh, so a gap at Γ overstates its band gap.", "check_against_measurements": "None of these values has been checked against measurements.", "atoms_in_the_cell": {"S": 78, "Sb": 20, "Se": 5}, "density_g_per_cm3": 3.032, "youngs_modulus_gpa": null, "mean_coordination": 2.194, "mean_bond_length_angstrom": 2.299, "formation_energy_ev_per_atom": -0.054, "static_dielectric_constant": 7.923, "refractive_index": 2.334, "tauc_gap_ev": 2.215, "bulk_modulus_gpa": null, "shear_modulus_gpa": null, "electronic_dielectric_constant": 5.691, "hse06_gap_between_levels_at_gamma_ev": 2.249, "failures": [], "structure_relaxed_by_dft": {"cubic_cell_side_angstrom": 14.293, "positions_angstrom": {"S": [[13.058, 7.655, 0.386], [1.562, 3.494, 9.342], [9.017, 12.514, 2.535], [2.981, 4.935, 9.04], [3.963, 1.723, 10.917], [10.528, 12.959, 1.247], [9.453, 7.009, 14.052], [2.06, 5.359, 13.753], [11.882, 5.039, 5.86], [4.852, 11.825, 13.633], [14.102, 11.334, 2.68], [1.647, 8.765, 6.92], [9.89, 5.512, 12.718], [7.644, 0.963, 7.592], [6.74, 12.441, 13.117], [8.936, 9.053, 8.295], [13.518, 11.62, 7.949], [10.789, 0.211, 5.834], [6.515, 13.563, 11.391], [4.461, 4.095, 7.811], [3.164, 8.98, 12.154], [2.487, 7.189, 3.577], [12.775, 8.921, 11.078], [11.412, 3.737, 2.59], [13.837, 5.167, 5.081], [13.364, 7.571, 2.426], [3.865, 11.864, 4.412], [12.191, 4.216, 0.758], [1.347, 1.267, 6.792], [3.781, 6.671, 5.117], [11.991, 14.072, 2.186], [13.67, 2.873, 0.215], [3.311, 11.79, 7.659], [6.692, 4.144, 4.999], [10.687, 9.017, 11.817], [4.15, 12.968, 0.923], [3.107, 3.365, 4.34], [6.225, 2.761, 1.914], [6.683, 8.747, 13.809], [13.708, 10.583, 11.548], [9.279, 3.636, 9.863], [13.949, 0.638, 7.802], [7.301, 0.346, 4.483], [9.058, 1.068, 13.08], [0.481, 8.539, 13.911], [8.072, 5.172, 3.855], [4.016, 0.711, 9.145], [4.072, 5.428, 14.177], [10.762, 0.86, 9.76], [0.931, 7.131, 9.971], [6.159, 12.22, 9.87], [7.729, 14.198, 2.545], [0.228, 13.207, 8.796], [3.284, 9.944, 1.739], [3.58, 7.943, 1.974], [10.451, 10.717, 12.829], [6.802, 11.074, 6.526], [1.726, 14.145, 5.358], [1.201, 0.541, 3.474], [7.836, 2.753, 12.989], [2.771, 2.107, 0.782], [6.551, 8.685, 3.794], [9.697, 12.171, 8.225], [9.539, 12.144, 11.642], [6.826, 8.861, 11.77], [6.7, 7.268, 6.892], [12.404, 14.218, 12.666], [7.421, 6.922, 0.164], [0.053, 10.485, 13.639], [5.086, 4.222, 12.857], [12.714, 9.394, 5.462], [8.482, 9.19, 4.274], [0.789, 5.218, 6.691], [4.372, 8.306, 8.999], [6.244, 4.41, 8.75], [10.542, 10.321, 8.43], [10.954, 6.562, 9.23], [9.929, 2.297, 2.336]], "Sb": [[1.273, 3.97, 1.378], [7.214, 2.29, 9.642], [3.722, 12.653, 9.892], [5.148, 12.83, 6.307], [5.346, 9.161, 5.969], [4.814, 7.45, 11.26], [14.14, 7.277, 7.777], [11.651, 13.029, 10.636], [8.97, 7.639, 6.206], [3.487, 1.327, 3.037], [8.315, 4.034, 1.6], [2.242, 9.236, 9.826], [12.281, 9.717, 3.052], [8.855, 5.981, 10.491], [0.474, 10.704, 5.958], [8.925, 1.877, 5.712], [5.253, 11.309, 2.48], [4.831, 4.969, 3.612], [5.627, 2.028, 13.923], [11.139, 1.907, 11.948]], "Se": [[9.738, 12.592, 6.013], [12.378, 4.9, 9.362], [12.814, 12.803, 3.767], [1.896, 2.412, 11.265], [11.838, 3.541, 7.421]]}}, "notes_on_the_results": {"why_null": "Values of youngs_modulus_gpa, bulk_modulus_gpa and shear_modulus_gpa that aren't known to be sound are left out."}, "run_times": ["melt and quench on a learned NEP in LAMMPS, and an anneal on PET-MAD-S 1.6, of which only 4 hot melts are used here, 6 runs (97 to 103 atoms): 1,372 to 2,031 s each on 4 vCPUs (AMD EPYC).", "r²SCAN+rVV10 dynamics in the DFT code, for one of a quench's four stages, 16 runs (97 to 103 atoms): 267 to 390 s each on one H100.", "r²SCAN+rVV10 relaxation, 4 runs (97 to 103 atoms): 55 to 143 s each on 8 vCPUs (AMD EPYC).", "r²SCAN optical spectrum and HSE06 levels in the DFT code, 4 runs (97 to 103 atoms): 60 to 663 s each on 16 vCPUs (AMD EPYC, Intel Xeon).", "r²SCAN+rVV10 elastic constants in the DFT code, with the ions' moves proposed by the learned potential PET-MAD-S 1.6, 4 runs (97 to 103 atoms): 411 to 528 s each on 16 vCPUs (Intel Xeon).", "r²SCAN response to a field in the DFT code, 4 runs (97 to 103 atoms): 15 to 18 s each on one H100.", "r²SCAN+rVV10 force constants in the DFT code, along moves proposed by the learned potential PET-MAD-S 1.6, 4 runs (97 to 103 atoms): 122 to 186 s each on 16 vCPUs (AMD EPYC, Intel Xeon)."]}